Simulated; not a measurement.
{"formula": "RbLiTeO3·2H2O", "space_group": "P1", "property": "effective masses", "method": {"name": "r²SCAN without spin–orbit coupling or phonons, as the bare bands' conductivity masses, averaged over each edge's carriers at 300 K", "program": "The DFT code and BoltzTraP2 26.3.1", "known_error": "We have no test on bands as narrow as its holes', whose masses depend strongly on the functional, and whose real carriers often hop as small polarons, while in our tests the electrons' masses of 12 semiconductors were 8% off HSE06's."}, "notes": ["A carrier's mass is the harmonic mean over directions.", "The distance to the next band is the least at one k-point, among the states within 0.1 eV of the edge.", "Values are capped at 50 mₑ. A heavier mass is only rough, and the interpolation's noise can make it far too light.", "Coordinates of k are in the reciprocal axes of the conventional cell.", "The remaining notes are on the crystal's structure and ground state.", "The gap in r²SCAN is typically 20 to 30% too narrow, by our tests."], "structure": {"cell": {"a": 4.532, "b": 6.042, "c": 6.436, "alpha": 70.32, "beta": 75.23, "gamma": 89.33}, "sites": [["Rb", "1a", 0, 0, 0], ["Li", "1a", 0.312, 0.1959, 0.4127], ["H", "1a", 0.3722, 0.4407, 0.0209], ["H", "1a", 0.7244, 0.4408, 0.0173], ["H", "1a", 0.727, 0.237, 0.5967], ["H", "1a", 0.7519, -0.0027, 0.5705], ["Te", "1a", 0.2676, 0.6337, 0.5818], ["O", "1a", 0.053, 0.4012, 0.5375], ["O", "1a", 0.08, 0.9049, 0.4554], ["O", "1a", 0.0931, 0.5691, 0.8944], ["O", "1a", 0.5242, 0.3474, 0.0928], ["O", "1a", 0.5922, 0.0979, 0.6191]], "relaxed_in": "r²SCAN", "starting_structure": "a calculated one from the Alexandria database"}, "values": {"electron_mass_mₑ": 1.0, "electron_masses_by_direction_mₑ": {"at 13° from a": 0.74, "at 13° from b": 0.9, "at 3° from the normal to the ab plane": 2.5}, "electron_density_of_states_mass_mₑ": 1.2, "effective_density_of_conduction_states_at_300_K_per_cm3": 3.4e+19, "conduction_bottom_at": "zone-boundary point k = (0, 0.5, 0)", "distance_to_the_next_conduction_band_eV": 0.29, "hole_mass_mₑ": 4.1, "hole_masses_by_direction_mₑ": {"at 3° from a": 1.5, "at 4° from the normal to the ac plane": 30, "at 15° from c": "over 50"}, "hole_density_of_states_mass_mₑ": 9.8, "effective_density_of_valence_states_at_300_K_per_cm3": 7.7e+20, "valence_top_at": "zone-boundary point k = (0.5, 0, 0.5)", "distance_to_the_next_valence_band_eV": 0.57}, "ground_state": {"method": "r²SCAN", "program": "dft", "energy_above_hull_meV_per_atom": 6, "magnetic_order": "none"}, "notes_on_the_results": {"notes": ["Holes, whose edge lies at the zone-boundary point k = (0.5, 0, 0.5): 1.46 mₑ at 3° from a, 29.7 at 4° from the normal to the ac plane and 110 at 15° from c, with a harmonic mean of 4.11. Their density-of-states mass, with all bands and valleys, is 9.84 mₑ. At the edge's own wavevector, the next band lies 0.67 eV lower. Among the states within 0.1 eV of the edge, that vertical distance falls to about 0.57 eV."]}, "run_times": {"this_property": ["r²SCAN single point with band energies, 5 runs (12 atoms, 60 k-points): from 6 s (bands at 271 k-points) to 20 s (bands at 320 k-points) on 16 vCPUs, summing to 60 s.", "BoltzTraP2, band interpolation and Boltzmann transport (12 atoms, 3 bands, 702 irreducible k-points): 17 s on 4 vCPUs (AMD EPYC).", "Together these used 17 vCPU-minutes."]}}